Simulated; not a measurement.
{"formula": "Na2NiSi4O10", "space_group": "P-1", "property": "effective masses", "method": {"name": "r²SCAN+U without spin–orbit coupling or phonons, as the bare bands' conductivity masses, averaged over each edge's carriers at 300 K", "program": "The DFT code and BoltzTraP2 26.3.1"}, "notes": ["A carrier's mass is the harmonic mean over directions.", "The distance to the next band is the least at one k-point, among the states within 0.1 eV of the edge.", "A density-of-states mass is that of one band with both spins which would hold as many carriers.", "The moments are held in their order, which a real crystal may have lost at 300 K. Another order, even of nearly the same energy, can halve or double a heavy mass.", "Values are capped at 50 mₑ. A heavier mass is only rough, and the interpolation's noise can make it far too light.", "These masses can depend strongly on the U, and with the same U two codes differed by a quarter in one of our tests. Real carriers in such a crystal may hop as small polarons, which are left out.", "The remaining notes are on the crystal's structure and ground state.", "In our tests on oxides of divalent Mn or Ni, the gap in r²SCAN with a U was mostly too narrow, by up to 1.8 eV.", "r²SCAN+U can choose the wrong magnetic order, or give one to a crystal that really has none."], "caution": "Some of these results are doubtful; see the notes after them.", "structure": {"cell": {"a": 6.95, "b": 7.613, "c": 9.761, "alpha": 101.11, "beta": 103.01, "gamma": 115.61}, "sites": [["Na", "2i", 0.1608, 0.256, 0.4778], ["Na", "2i", 0.2422, 0.7757, 0.9206], ["Ni", "2i", 0.2459, 0.1863, 0.0765], ["Si", "2i", 0.1056, 0.8593, 0.2397], ["Si", "2i", 0.2592, 0.5584, 0.3035], ["Si", "2i", 0.3111, 0.1195, 0.7491], ["Si", "2i", 0.4104, 0.7882, 0.6396], ["O", "2i", 0.0672, 0.8917, 0.081], ["O", "2i", 0.0772, 0.1286, 0.6838], ["O", "2i", 0.0886, 0.6358, 0.2267], ["O", "2i", 0.1533, 0.3183, 0.2292], ["O", "2i", 0.2483, 0.8946, 0.6386], ["O", "2i", 0.2881, 0.5999, 0.4807], ["O", "2i", 0.3483, 0.04, 0.3655], ["O", "2i", 0.3835, 0.1387, 0.9188], ["O", "2i", 0.4441, 0.7124, 0.7775], ["O", "2i", 0.4903, 0.2986, 0.702]], "relaxed_in": "r²SCAN+U (U = 2.4 eV on Ni)", "starting_structure": "a calculated one from the Materials Project"}, "values": {"electron_mass_mₑ": 5.4, "electron_masses_by_direction_mₑ": {"at 5° from [110]": 2.5, "at 10° from [1−10]": 10, "normal to the ab plane": 20}, "electron_density_of_states_mass_mₑ": 2.6, "effective_density_of_conduction_states_at_300_K_per_cm3": 1e+20, "conduction_bottom_at": "Γ", "distance_to_the_next_conduction_band_of_its_spin_eV": 0.3, "distance_to_the_conduction_bottom_of_the_other_spin_eV": 0.62, "hole_mass_mₑ": 26, "hole_masses_by_direction_mₑ": {"at 10° from [111]": 16, "at 20° from a": 25, "at 23° from [01−1]": "over 50"}, "hole_density_of_states_mass_mₑ": 10, "effective_density_of_valence_states_at_300_K_per_cm3": 7.9e+20, "valence_top_at": "Γ", "distance_to_the_next_valence_band_of_its_spin_eV": 0.03, "distance_to_the_valence_top_of_the_other_spin_eV": 0.28}, "ground_state": {"method": "r²SCAN+U", "program": "dft", "energy_above_hull_meV_per_atom": 7, "magnetic_order": "ferromagnetic", "kind_of_order_is_decided_in_this_method": false}, "notes_on_the_results": {"notes": ["Holes, whose edge lies at Γ: 15.7 mₑ at 10° from [111], 25.3 at 20° from a and 97 at 23° from [01−1], with a harmonic mean of 26.5. Their density-of-states mass, that of one band with both spins which would hold as many carriers as all their valleys do, is 9.98 mₑ. At the edge's own wavevector, the next band of its spin lies 0.11 eV lower. Among the states within 0.1 eV of the edge, that vertical distance falls to about 0.03 eV. The other spin's edge lies about 0.28 eV lower.", "The remaining notes are on the crystal's structure and ground state.", "The magnetic order is undecided, since the lowest states are too close to rank with confidence.", "The gap depends on the order: in r²SCAN+U and on the same k-points, another state, with opposed spins and no net moment, has a gap that is 0.07 eV wider."], "on_the_method": {"known_error": "We have no test on magnets or on bands as narrow as its electrons' and holes', whose masses depend strongly on the functional and the U, and whose real carriers often hop as small polarons."}}, "run_times": {"this_property": ["r²SCAN+U single point with band energies, 5 runs (34 atoms, 96 k-points, spin-polarised): from 61 s (bands at 1 k-point) to 1.9 min (bands at 320 k-points) on 16 vCPUs (AMD EPYC), summing to 7.9 min.", "BoltzTraP2, band interpolation and Boltzmann transport (34 atoms, 7 bands, 341 irreducible k-points): 4 s on 4 vCPUs (AMD EPYC).", "Together these used 2.1 vCPU-hours."]}}